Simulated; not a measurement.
{"formula": "Ba3CeAl2O8", "space_group": "P-3m1", "property": "band gap", "method": {"name": "HSE06, without phonons or spin–orbit coupling, but for the values that name the coupling", "program": "dft", "known_error": "In our three tests on gaps that end in an empty f level, HSE06 without spin–orbit coupling lay 0 to 1.1 eV above the measured optical gap."}, "values": {"band_gap_eV": 3.28, "gap_type": "indirect, but nearly direct", "valence_top_at": "Γ", "conduction_bottom_at": "L", "least_direct_gap_eV": 3.29, "least_direct_gap_at": "Γ", "band_gap_with_spin_orbit_eV": 3.2}, "structure": {"cell": {"a": 5.897, "c": 7.512}, "sites": [["Ba", "1a", 0, 0, 0], ["Ba", "2d", "1/3", "2/3", 0.3224], ["Ce", "1b", 0, 0, 0.5], ["Al", "2d", "1/3", "2/3", 0.7802], ["O", "2d", "1/3", "2/3", 0.0073], ["O", "6i", 0.1735, 0.8265, 0.6824]], "relaxed_in": "r²SCAN", "starting_structure": "a calculated one from the Alexandria database"}, "ground_state": {"method": "r²SCAN", "program": "dft", "energy_above_hull_meV_per_atom": 55, "band_gap_eV": 1.73, "magnetic_order": "none"}, "notes_on_the_results": {"notes": ["The gap with spin–orbit coupling is HSE06's, less the 0.08 eV that the coupling takes from the gap in r²SCAN on this structure."]}, "run_times": {"this_property": ["HSE06 single point with band energies (14 atoms, 48 k-points, bands at 4 k-points): 99 s on 16 vCPUs (Intel Xeon).", "r²SCAN+SOC single point with band energies (14 atoms, 48 k-points, with a search for the band edges over many further k-points): 12 s on 16 vCPUs (Intel Xeon).", "Together these used 30 vCPU-minutes.", "Of these, the runs added for a study of the band edges with spin–orbit coupling (methods run: r²SCAN+SOC) used 3.2 vCPU-minutes.", "A calculation may also rest on runs that weren't added for it."]}}